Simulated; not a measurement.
{"formula": "C15H16FeO2", "space_group": "P2_1", "property": "Bader charges", "method": {"name": "r²SCAN+rVV10, with Bader's analysis of the density", "program": "our DFT code", "known_error": "In our tests on over 100 crystals, our DFT code's and VASP's mean charges of an element differed by 0.01 e in the median, and by about 0.3 e at most, in perchlorates, where our DFT code's match a calculation with all the electrons."}, "notes": ["Sites are numbered by element in the order of the structure's list, and are given only where an element's atoms differ by 0.05 e or more.", "A Bader charge is not an oxidation state: in a salt it's usually smaller, and in an alloy it also counts how the atoms share the space.", "Our own script averages the atoms' charges, and gives any maximum of the density on a bond between two like atoms of a non-metal or metalloid to those atoms.", "The remaining notes are on the crystal's structure and ground state.", "In a crystal of molecules, the gap in r²SCAN+rVV10 was typically 35 to 45% narrower than by G₀W₀ in our tests."], "values": {"mean_charges_e": {"Fe": 0.83, "H": 0.07, "C": 0.03, "O": -1.19}, "charges_of_unlike_sites_e": {"H1": 0.06, "H2": 0.08, "H3": 0.05, "H4": 0.11, "H5": 0.06, "H6": 0.03, "H7": 0.06, "H8": 0.1, "H9": 0.09, "H10": 0.01, "H11": 0.08, "H12": 0.09, "H13": 0.08, "H14": 0.02, "H15": 0.09, "H16": 0.06, "C1": -0.16, "C2": -0.15, "C3": -0.15, "C4": -0.16, "C5": -0.17, "C6": -0.16, "C7": -0.16, "C8": 0.0, "C9": -0.02, "C10": -0.15, "C11": -0.13, "C12": 0.45, "C13": -0.02, "C14": -0.17, "C15": 1.64, "O1": -1.25, "O2": -1.13}, "mean_basin_volumes_Å3": {"Fe": 10.1, "H": 6.5, "C": 9.6, "O": 16.6}}, "structure": {"cell": {"a": 5.629, "b": 12.446, "c": 8.517, "beta": 99.05}, "sites": [["Fe", "2a", 0.1299, 0.0006, 0.1172], ["H", "2a", 0.0399, 0.5262, 0.5927], ["H", "2a", 0.0554, 0.6959, 0.7919], ["H", "2a", 0.0381, 0.8355, 0.3689], ["H", "2a", 0.1094, 0.0623, 0.803], ["H", "2a", 0.1435, 0.7738, 0.0955], ["H", "2a", 0.1456, 0.8293, 0.5752], ["H", "2a", 0.1685, 0.6527, 0.3685], ["H", "2a", 0.2783, 0.3703, 0.8897], ["H", "2a", 0.3078, 0.5478, 0.0769], ["H", "2a", 0.2765, 0.4645, 0.4299], ["H", "2a", 0.384, 0.8933, 0.9075], ["H", "2a", 0.3528, 0.1958, 0.0801], ["H", "2a", 0.3813, 0.67, 0.5417], ["H", "2a", 0.3905, 0.3521, 0.3389], ["H", "2a", 0.3758, 0.5282, 0.7963], ["H", "2a", 0.4631, 0.9793, 0.6594], ["C", "2a", 0.0571, -0.0017, 0.8759], ["C", "2a", 0.08, 0.847, 0.0346], ["C", "2a", 0.092, 0.14, 0.2363], ["C", "2a", 0.0996, 0.05, 0.3408], ["C", "2a", 0.1458, 0.3975, 0.9597], ["C", "2a", 0.1599, 0.4913, 0.0576], ["C", "2a", 0.2054, 0.909, 0.933], ["C", "2a", 0.196, 0.8195, 0.4574], ["C", "2a", 0.2986, 0.7089, 0.4312], ["C", "2a", 0.3094, 0.1406, 0.1694], ["C", "2a", 0.3212, 0.9943, 0.3387], ["C", "2a", 0.4024, 0.8967, 0.4347], ["C", "2a", 0.4411, 0.4246, 0.4088], ["C", "2a", 0.4519, 0.0512, 0.2334], ["C", "2a", 0.4977, 0.7302, 0.3359], ["O", "2a", 0.3984, 0.1675, 0.7379], ["O", "2a", 0.4451, 0.3349, 0.658]], "relaxed_in": "r²SCAN+rVV10", "starting_structure": "a measured one from the Crystallography Open Database"}, "ground_state": {"method": "r²SCAN+rVV10", "program": "our DFT code", "energy_above_hull_meV_per_atom": 181, "magnetic_order": "none"}, "notes_on_the_results": {"notes": ["The remaining notes are on the crystal's structure and ground state.", "Its volume ends 7% smaller than in the measured structure from which it began. The calculation leaves out thermal and zero-point expansion."]}, "run_times": {"this_property": ["Our DFT code, r²SCAN+rVV10 single point with Bader charges (68 atoms, 84 k-points): 54 s on 16 vCPUs (AMD EPYC)."]}}